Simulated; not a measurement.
{"formula": "C14H15N3O4", "space_group": "P-1", "property": "orbital make-up of the electronic states", "method": {"name": "r²SCAN+rVV10, with Löwdin's projections of the states", "program": "our DFT code", "known_error": "In our tests on 61 crystals, our DFT code and VASP agreed within 0.05 eV on a centre and 1 point on a share nine times in ten, but another choice of orbitals often changes a share by 10 to 60% of itself, and typically moves a centre by 0.1 eV, or by 0.3 for an early metal's d and 0.7 for a metal's p."}, "notes": ["Our DFT code projects the states on free atoms' orbitals, made orthogonal by Löwdin's method, and our own script averages over energy, so counts and shares are approximate.", "A shell's centre is the mean energy of the middle 80% of its filled states, over all its element's atoms, and its marks are the means around their 10% and 90% points. Its count includes its share of the bonds, so a formally empty shell has one too.", "Energies are from the valence-band top, and states are counted down to −12 eV. A shell may have gaps between its marks, so its centre is a mean and needn't be a level. Weight in a distant band can pull a mark far out, and the centre too.", "The shares of the highest filled and the lowest empty state are means over any states that are degenerate with them. Those within 0.3 eV can differ, since a flatter band nearby can outweigh that state.", "The rest of the states lies in shells that aren't named, such as most elements' outer s, or in no orbital, as between the atoms."], "caution": "Some of these results are doubtful; see the notes after them.", "structure": {"cell": {"a": 6.38, "b": 7.826, "c": 13.534, "alpha": 79.65, "beta": 78.41, "gamma": 75.22}, "sites": [["C", "2i", 0.011, 0.1415, 0.0962], ["C", "2i", 0.0123, 0.0421, 0.3618], ["C", "2i", 0.0907, 0.1878, 0.8194], ["C", "2i", 0.088, 0.2776, 0.5552], ["C", "2i", 0.0917, 0.2047, 0.3129], ["C", "2i", 0.1472, 0.3523, 0.7715], ["C", "2i", 0.1301, 0.8251, 0.145], ["C", "2i", 0.1703, 0.882, 0.3714], ["C", "2i", 0.1794, 0.9887, 0.1021], ["C", "2i", 0.207, 0.9635, 0.6034], ["C", "2i", 0.2086, 0.868, 0.8672], ["C", "2i", 0.2564, 0.0304, 0.8272], ["C", "2i", 0.2566, 0.1263, 0.5609], ["C", "2i", 0.2649, 0.3234, 0.0263], ["H", "2i", 0.1261, 0.4059, 0.5239], ["H", "2i", 0.2289, 0.6331, 0.6819], ["H", "2i", 0.2543, 0.465, 0.0023], ["H", "2i", 0.2349, 0.5797, 0.1892], ["H", "2i", 0.3211, 0.3544, 0.7492], ["H", "2i", 0.3378, 0.8445, 0.6089], ["H", "2i", 0.3418, 0.8831, 0.3439], ["H", "2i", 0.3354, 0.7461, 0.87], ["H", "2i", 0.3496, 0.9929, 0.0753], ["H", "2i", 0.3446, 0.2497, 0.9625], ["H", "2i", 0.3559, 0.2763, 0.0899], ["H", "2i", 0.3555, 0.5295, 0.3798], ["H", "2i", 0.4258, 0.0367, 0.7977], ["H", "2i", 0.4242, 0.1381, 0.5332], ["H", "2i", 0.3948, 0.362, 0.325], ["O", "2i", 0.0434, 0.3054, 0.0582], ["O", "2i", 0.2911, 0.1988, 0.2885], ["O", "2i", 0.2979, 0.6821, 0.1523], ["O", "2i", 0.4698, 0.4275, 0.3566], ["N", "2i", 0.0048, 0.5058, 0.2465], ["N", "2i", 0.0625, 0.6434, 0.7042], ["N", "2i", 0.1237, 0.7251, 0.4117]], "relaxed_in": "r²SCAN+rVV10", "starting_structure": "a measured one from the Crystallography Open Database"}, "values": {"filled_shells": {"C 2p": {"electrons_per_atom": 2.7, "centre_eV": -5.68, "lower_mark_eV": -10.0, "upper_mark_eV": -1.7}, "H 1s": {"electrons_per_atom": 0.6, "centre_eV": -6.71, "lower_mark_eV": -10.6, "upper_mark_eV": -3.4}, "O 2p": {"electrons_per_atom": 4.6, "centre_eV": -4.59, "lower_mark_eV": -8.5, "upper_mark_eV": -1.7}, "N 2p": {"electrons_per_atom": 3.4, "centre_eV": -5.34, "lower_mark_eV": -10.7, "upper_mark_eV": -1.5}}, "shares_within_0.3_eV_of_the_valence_band_top_percent": {"C 2p": 54, "N 2p": 23, "O 2p": 20, "H 1s": 1, "the rest": 1}, "shares_within_0.3_eV_of_the_conduction_band_bottom_percent": {"C 2p": 76, "O 2p": 11, "N 2p": 9, "H 1s": 1, "the rest": 3}, "shares_of_the_highest_filled_state_percent": {"C 2p": 55, "N 2p": 28, "O 2p": 15, "H 1s": 1, "the rest": 1}, "shares_of_the_lowest_empty_state_percent": {"C 2p": 75, "O 2p": 12, "N 2p": 9, "H 1s": 1, "the rest": 3}}, "ground_state": {"method": "r²SCAN+rVV10", "program": "our DFT code", "energy_above_hull_meV_per_atom": 230, "magnetic_order": "none"}, "notes_on_the_results": {"notes": ["What a shell has below the lowest energy that is counted, as in the 2s bands of N, O and F, is left out, so its count can be short. That limit may run through a band here, so the marks and centres of H 1s and N 2p may depend on it.", "The remaining notes are on the crystal's structure and ground state.", "Its volume ends 6% smaller than in the measured structure from which it began. The calculation leaves out thermal and zero-point expansion.", "In our tests on crystals of molecules, so narrow a gap in r²SCAN+rVV10 was typically 25 to 40% narrower than HSE06's, which may itself be too narrow."]}, "run_times": {"this_property": ["Our DFT code, r²SCAN+rVV10 single point with density of states (72 atoms, 48 k-points, 360-point k-mesh for the density of states): 2.1 min on 16 vCPUs (AMD EPYC)."]}}